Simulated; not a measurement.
{"material": "Zr₆FeAl₂ on AlN(000-1)", "family": "contacts to nitride semiconductors", "design": {"semiconductor": "AlN", "face": "(000-1)", "contact": "Zr6FeAl2"}, "name": "Zr₆FeAl₂ on AlN(000-1)", "semiconductor": "AlN", "semiconductor_face": "(000-1)", "contact": "Zr6FeAl2", "contact_structure": "relaxed from COD 8104156", "contact_space_group": "P-62m", "spin": "none, so any magnetic order is left out", "terminating_element": null, "segregated_element": null, "method": "Periodic cells of alternating semiconductor and contact, each with two interfaces and its own orientation of the contact, which takes the strain. The learned potential PET-MAD chose each cell's endings and arrangement. Our DFT code then relaxed all but the semiconductor's middle in r²SCAN (PAW, 480 eV). A barrier joins r²SCAN's Fermi level to the bulk's HSE06 band edges through the electrostatic potential in that middle, with spin–orbit coupling in the valence edge. It is the named face's, and the interface energy is the mean of that face's and the opposite one's. The interface energy is against the bulk semiconductor and the strained contact, whose strain energy is the learned potential's, at the chemical potentials given, which are in the middle of any range that is left free, and against the pure element for any added atoms. That with no reservoir has each cell at the potentials that favour it least, of those that the two crystals allow. A relaxation has settled once its forces are under 0.12 eV/Å and the next step promises under 0.03 eV, or once they are under 0.35 eV/Å and two steps have gained under 0.03 eV.", "check_against_measurements": {"summary": "This method failed its comparison with measurements on such contacts. Against published electron barriers of 13 contacts on GaN and AlN, it was 1.16 eV off (root mean square), though studies of n-type and p-type layers differ by more than that among themselves. Within one study, the difference between two contacts was 1.00 eV off, which is worse than the 0.42 eV of predicting none. AlGaN₂, BN, most compounds and interface energies are unchecked. That comparison came before the search was made to favour stoichiometric faces, and a rerun of most of its cases was still worse than predicting none. The calculated gaps of GaN and AlN are 3.15 and 5.61 eV, against a measured 3.43 (Liu et al., MRS Proceedings) and 6.02 (Physical Review B 82, 075208, 2010). So these values are this method's, and aren't known to be a real contact's.", "properties": {}}, "notes": ["on this polar face the barrier is rough, as the potential's slope in the semiconductor's middle is followed in a straight line to the face", "every interface is clean and at 0 K; the search lets the outer 3 to 4 Å of each crystal mix, which for a reactive metal can take up most or all of the contact, as that may be only 11 Å thick", "the search is short and can miss the lowest arrangement, and the barriers have no image lowering or band bending", "the k-mesh is shifted to leave out the zone's centre, so states at a band's very edge aren't sampled; a negative barrier means that the Fermi level lies in the band, and its size is rough", "VASP supplied the band edges' small steps from the k-mesh to the true extrema, and the spin–orbit shift", "in choosing the cells, any more or less N than a stoichiometric face has was priced at whichever end of the semiconductor's range of chemical potentials favours it least", "the search could add or remove outer atoms, so the element that meets the contact needn't be the one that usually ends this face"], "caution": "Some of these results are doubtful; see the notes after them.", "electron_barrier_eV": 1.84, "hole_barrier_eV": 3.77, "hse06_band_gap_eV": 5.61, "interface_energy_J_per_m2": 1.68, "interface_energy_with_no_reservoir_J_per_m2": 1.76, "values_are": "means over the cells", "cells_without_a_result": 0, "barrier_standard_error_eV": 0.37, "barrier_standard_error_is": "from these cells' scatter", "chemical_potentials_against_the_elements_eV": {"Al": -0.41, "N": -2.85, "Zr": -0.14, "Fe": -0.82}, "cells": [{"contact_face": "(10-11)", "contact_strains_percent": [3.3, -7.0], "area_angstrom2": 58.5, "formula": "Al70Fe4N63Zr25", "electron_barrier_eV": 1.28, "hole_barrier_eV": 4.32, "interface_energy_J_per_m2": 1.47, "rough_electron_barrier_at_the_opposite_face_eV": 2.69, "k_mesh": [4, 4, 1], "largest_force_eV_per_angstrom": 0.086, "relaxation_settled": true, "thickest_mixed_layer_angstrom": 2.1, "contact_atoms": 36, "contact_atoms_over_3.6_angstrom_from_the_semiconductors": 19, "structure_from_the_learned_potential": {"lattice_angstrom": [[6.212, 5.38, 0.0], [-7.765, 2.69, 0.0], [1.609, 3.411, 35.009]], "species": ["Zr", "Fe", "Al", "Zr", "Zr", "Zr", "Zr", "Zr", "Al", "Al", "Fe", "Zr", "Al", "Al", "Al", "Al", "Al", "Al", "N", "N", "N", "N", "N", "N", "N", "Al", "Al", "Al", "Al", "Al", "Al", "Al", "N", "N", "N", "N", "N", "N", "N", "Al", "Al", "Al", "Al", "Al", "Al", "Al", "N", "N", "N", "N", "N", "N", "N", "Al", "Al", "Al", "Al", "Al", "Al", "Al", "N", "N", "N", "N", "N", "N", "N", "Al", "Al", "Al", "Al", "Al", "Al", "Al", "N", "N", "N", "N", "N", "N", "N", "Al", "Al", "Al", "Al", "Al", "Al", "Al", "N", "N", "N", "N", "N", "N", "N", "Al", "Al", "Al", "Al", "Al", "Al", "Al", "N", "N", "N", "N", "N", "N", "N", "Al", "Al", "Al", "Al", "Al", "Al", "Al", "N", "N", "N", "N", "N", "N", "N", "Al", "Al", "Al", "Al", "Al", "Al", "Al", "N", "N", "N", "N", "N", "N", "N", "Zr", "Zr", "Zr", "Zr", "Zr", "Zr", "Al", "Fe", "Zr", "Al", "Zr", "Zr", "Zr", "Zr", "Zr", "Al", "Zr", "Fe", "Al", "Zr", "Zr", "Zr", "Zr", "Zr", "Al"], "cartesian_positions_angstrom": [[-3.752, 2.908, -15.188], [1.471, 2.206, -14.691], [-1.466, 4.914, -15.355], [3.996, 3.19, -13.847], [-1.309, 0.744, -12.68], [-0.162, 3.659, -12.985], [1.734, 6.089, -12.941], [-5.842, 3.747, -12.597], [-3.002, 3.165, -12.552], [-1.143, 6.492, -12.612], [2.42, 3.777, -12.049], [-3.095, 5.387, -10.563], [-7.666, 2.654, -10.263], [0.066, 5.358, -10.316], [3.069, 5.464, -10.316], [-4.604, 2.632, -10.24], [-1.534, 2.675, -10.293], [1.407, 2.694, -10.218], [2.98, 3.655, -9.788], [-6.149, 3.594, -9.694], [-1.452, 6.282, -9.612], [-1.508, 0.859, -9.756], [-3.077, 3.511, -9.599], [1.548, 6.274, -9.617], [-0.073, 3.609, -9.613], [3.085, 3.6, -7.769], [-1.535, 6.273, -7.72], [-6.196, 3.583, -7.746], [-1.543, 0.891, -7.771], [-3.1, 3.576, -7.708], [1.547, 6.274, -7.717], [-0.025, 3.596, -7.711], [1.55, 2.692, -7.204], [-3.123, 5.392, -7.21], [-1.547, 8.078, -7.194], [3.118, 5.378, -7.202], [-4.661, 2.689, -7.163], [0.004, 5.375, -7.14], [-1.553, 2.667, -7.163], [-4.66, 2.69, -5.253], [-3.11, 5.386, -5.268], [-1.552, 2.681, -5.252], [0.002, 5.379, -5.242], [0.001, 0.004, -5.268], [1.555, 2.69, -5.268], [3.112, 5.378, -5.269], [-6.214, 3.588, -4.692], [3.103, 3.586, -4.695], [-3.104, 3.591, -4.696], [-1.557, 6.28, -4.695], [-1.553, 0.891, -4.688], [0.002, 3.581, -4.689], [1.559, 6.274, -4.689], [-6.212, 3.586, -2.781], [3.106, 3.586, -2.781], [-3.106, 3.586, -2.781], [-1.553, 6.276, -2.781], [-1.553, 0.897, -2.781], [0.0, 3.586, -2.781], [1.553, 6.276, -2.781], [-4.659, 2.69, -2.193], [-3.106, 5.38, -2.193], [-1.553, 2.69, -2.193], [0.0, 5.38, -2.193], [0.0, 0.0, -2.193], [1.553, 2.69, -2.193], [3.106, 5.38, -2.193], [-4.659, 2.69, -0.294], [-3.106, 5.38, -0.294], [-1.553, 2.69, -0.294], [0.0, 5.38, -0.294], [0.0, 0.0, -0.294], [1.553, 2.69, -0.294], [3.106, 5.38, -0.294], [-6.212, 3.586, 0.294], [3.106, 3.586, 0.294], [-3.106, 3.586, 0.294], [-1.553, 6.276, 0.294], [-1.553, 0.897, 0.294], [0.0, 3.586, 0.294], [1.553, 6.276, 0.294], [-6.212, 3.586, 2.193], [3.106, 3.586, 2.193], [-3.106, 3.586, 2.193], [-1.553, 6.276, 2.193], [-1.553, 0.897, 2.193], [0.0, 3.586, 2.193], [1.553, 6.276, 2.193], [-4.659, 2.69, 2.781], [-3.106, 5.38, 2.781], [-1.553, 2.69, 2.781], [0.0, 5.38, 2.781], [0.0, 0.0, 2.781], [1.553, 2.69, 2.781], [3.106, 5.38, 2.781], [-4.658, 2.688, 4.666], [-3.108, 5.38, 4.667], [-1.555, 2.688, 4.668], [0.004, 5.377, 4.664], [0.002, 0.001, 4.665], [1.554, 2.69, 4.665], [3.106, 5.382, 4.666], [-6.208, 3.587, 5.289], [3.101, 3.592, 5.289], [-3.109, 3.586, 5.291], [-1.55, 6.275, 5.275], [-1.553, 0.892, 5.294], [-0.001, 3.582, 5.288], [1.553, 6.275, 5.297], [-1.546, 6.278, 7.139], [-0.007, 3.579, 7.16], [3.097, 3.607, 7.161], [-3.112, 3.586, 7.166], [-6.199, 3.583, 7.162], [1.552, 6.276, 7.174], [-1.551, 0.887, 7.17], [-3.109, 5.4, 7.76], [-7.743, 2.682, 7.785], [-0.01, 5.37, 7.791], [-1.558, 2.682, 7.79], [1.553, 2.69, 7.801], [-4.658, 2.685, 7.82], [3.103, 5.39, 7.829], [-3.114, 5.417, 9.598], [-7.716, 2.669, 9.642], [1.539, 2.709, 9.65], [-1.603, 2.64, 9.647], [-0.011, 5.379, 9.649], [-4.619, 2.657, 9.698], [3.107, 5.443, 9.716], [-3.105, 3.652, 10.281], [-1.55, 6.27, 10.362], [-1.478, 0.858, 10.315], [-0.033, 3.564, 10.348], [3.097, 3.619, 10.354], [-6.184, 3.59, 10.382], [1.497, 6.253, 10.374], [-4.712, 4.579, 12.028], [-1.643, 4.368, 11.978], [4.73, 4.432, 12.11], [-0.052, 1.764, 12.091], [1.51, 4.515, 12.17], [0.113, 7.173, 12.307], [3.413, 6.681, 13.408], [1.767, 1.798, 14.396], [-3.457, 3.798, 14.493], [-1.552, 5.903, 14.31], [3.169, 3.944, 14.804], [-0.26, 0.451, 14.973], [-0.126, 3.505, 14.751], [1.11, 6.356, 15.508], [-5.005, 4.098, 16.972], [-2.493, 1.999, 16.365], [-1.842, 4.816, 17.093], [1.552, 3.899, 16.734], [-0.909, 7.401, 17.41], [3.788, 4.844, 17.72], [-0.044, 2.085, 17.844], [0.942, 5.606, 18.705], [-3.191, 2.454, 19.195], [-5.342, 5.69, 19.814], [-0.861, 3.814, 19.836]]}, "structure_relaxed_in_r2scan": {"lattice_angstrom": [[6.212, 5.38, 0.0], [-7.765, 2.69, 0.0], [1.828, 3.568, 35.053]], "species": ["Zr", "Fe", "Al", "Zr", "Zr", "Zr", "Zr", "Zr", "Al", "Al", "Fe", "Zr", "Al", "Al", "Al", "Al", "Al", "Al", "N", "N", "N", "N", "N", "N", "N", "Al", "Al", "Al", "Al", "Al", "Al", "Al", "N", "N", "N", "N", "N", "N", "N", "Al", "Al", "Al", "Al", "Al", "Al", "Al", "N", "N", "N", "N", "N", "N", "N", "Al", "Al", "Al", "Al", "Al", "Al", "Al", "N", "N", "N", "N", "N", "N", "N", "Al", "Al", "Al", "Al", "Al", "Al", "Al", "N", "N", "N", "N", "N", "N", "N", "Al", "Al", "Al", "Al", "Al", "Al", "Al", "N", "N", "N", "N", "N", "N", "N", "Al", "Al", "Al", "Al", "Al", "Al", "Al", "N", "N", "N", "N", "N", "N", "N", "Al", "Al", "Al", "Al", "Al", "Al", "Al", "N", "N", "N", "N", "N", "N", "N", "Al", "Al", "Al", "Al", "Al", "Al", "Al", "N", "N", "N", "N", "N", "N", "N", "Zr", "Zr", "Zr", "Zr", "Zr", "Zr", "Al", "Fe", "Zr", "Al", "Zr", "Zr", "Zr", "Zr", "Zr", "Al", "Zr", "Fe", "Al", "Zr", "Zr", "Zr", "Zr", "Zr", "Al"], "cartesian_positions_angstrom": [[-3.876, 2.883, -15.246], [1.674, 1.934, -15.021], [-1.546, 4.799, -15.524], [4.046, 3.115, -13.872], [-1.421, 0.7, -12.679], [-0.323, 3.62, -13.126], [1.63, 6.14, -12.975], [-5.991, 3.766, -12.643], [-3.12, 3.168, -12.569], [-1.176, 6.516, -12.625], [2.059, 3.706, -12.695], [-3.171, 5.418, -10.539], [-7.687, 2.692, -10.308], [0.03, 5.368, -10.344], [3.018, 5.364, -10.372], [-4.632, 2.617, -10.289], [-1.525, 2.666, -10.341], [1.493, 2.814, -10.35], [3.031, 3.644, -9.578], [-6.159, 3.65, -9.741], [-1.482, 6.299, -9.632], [-1.554, 0.846, -9.769], [-3.089, 3.511, -9.636], [1.537, 6.256, -9.629], [-0.05, 3.605, -9.639], [3.098, 3.596, -7.719], [-1.541, 6.271, -7.753], [-6.199, 3.608, -7.809], [-1.56, 0.884, -7.823], [-3.102, 3.579, -7.752], [1.549, 6.266, -7.751], [-0.012, 3.59, -7.76], [1.543, 2.689, -7.16], [-3.102, 5.377, -7.161], [-1.547, 8.083, -7.205], [3.115, 5.392, -7.155], [-4.669, 2.693, -7.176], [0.001, 5.375, -7.144], [-1.555, 2.668, -7.176], [-4.665, 2.692, -5.278], [-3.104, 5.378, -5.268], [-1.554, 2.68, -5.279], [0.0, 5.378, -5.261], [0.001, 0.007, -5.293], [1.546, 2.686, -5.27], [3.111, 5.387, -5.267], [-6.214, 3.585, -4.675], [3.104, 3.586, -4.678], [-3.106, 3.583, -4.679], [-1.554, 6.283, -4.678], [-1.547, 0.894, -4.672], [-0.005, 3.583, -4.672], [1.554, 6.279, -4.673], [-6.212, 3.586, -2.781], [3.106, 3.586, -2.781], [-3.106, 3.586, -2.781], [-1.553, 6.276, -2.781], [-1.553, 0.897, -2.781], [0.0, 3.586, -2.781], [1.553, 6.276, -2.781], [-4.659, 2.69, -2.193], [-3.106, 5.38, -2.193], [-1.553, 2.69, -2.193], [0.0, 5.38, -2.193], [0.0, 0.0, -2.193], [1.553, 2.69, -2.193], [3.106, 5.38, -2.193], [-4.659, 2.69, -0.294], [-3.106, 5.38, -0.294], [-1.553, 2.69, -0.294], [0.0, 5.38, -0.294], [0.0, 0.0, -0.294], [1.553, 2.69, -0.294], [3.106, 5.38, -0.294], [-6.212, 3.586, 0.294], [3.106, 3.586, 0.294], [-3.106, 3.586, 0.294], [-1.553, 6.276, 0.294], [-1.553, 0.897, 0.294], [0.0, 3.586, 0.294], [1.553, 6.276, 0.294], [-6.212, 3.586, 2.193], [3.106, 3.586, 2.193], [-3.106, 3.586, 2.193], [-1.553, 6.276, 2.193], [-1.553, 0.897, 2.193], [0.0, 3.586, 2.193], [1.553, 6.276, 2.193], [-4.659, 2.69, 2.781], [-3.106, 5.38, 2.781], [-1.553, 2.69, 2.781], [0.0, 5.38, 2.781], [0.0, 0.0, 2.781], [1.553, 2.69, 2.781], [3.106, 5.38, 2.781], [-4.657, 2.689, 4.677], [-3.109, 5.38, 4.678], [-1.556, 2.687, 4.68], [0.002, 5.377, 4.674], [0.002, 0.002, 4.676], [1.552, 2.691, 4.674], [3.105, 5.383, 4.676], [-6.207, 3.589, 5.273], [3.101, 3.592, 5.274], [-3.107, 3.586, 5.279], [-1.551, 6.275, 5.26], [-1.553, 0.893, 5.28], [-0.001, 3.583, 5.275], [1.552, 6.276, 5.28], [-1.548, 6.276, 7.146], [-0.008, 3.577, 7.168], [3.096, 3.606, 7.167], [-3.11, 3.587, 7.18], [-6.198, 3.584, 7.167], [1.55, 6.274, 7.18], [-1.551, 0.887, 7.182], [-3.112, 5.403, 7.731], [-7.743, 2.681, 7.747], [-0.012, 5.368, 7.759], [-1.556, 2.682, 7.761], [1.553, 2.69, 7.772], [-4.658, 2.684, 7.78], [3.1, 5.388, 7.792], [-3.126, 5.414, 9.602], [-7.717, 2.67, 9.63], [1.538, 2.701, 9.654], [-1.603, 2.647, 9.652], [-0.018, 5.366, 9.647], [-4.622, 2.658, 9.687], [3.102, 5.438, 9.708], [-3.11, 3.65, 10.215], [-1.557, 6.27, 10.302], [-1.485, 0.855, 10.247], [-0.027, 3.564, 10.296], [3.097, 3.622, 10.312], [-6.188, 3.582, 10.317], [1.494, 6.254, 10.309], [-4.77, 4.558, 12.005], [-1.664, 4.406, 11.973], [4.775, 4.43, 12.075], [-0.078, 1.797, 12.049], [1.513, 4.484, 12.122], [0.122, 7.13, 12.246], [3.451, 6.645, 13.423], [1.844, 1.876, 14.356], [-3.407, 3.774, 14.444], [-1.545, 5.948, 14.354], [3.229, 3.904, 14.734], [-0.185, 0.537, 14.951], [-0.069, 3.566, 14.747], [1.164, 6.343, 15.428], [-4.97, 4.102, 16.945], [-2.474, 2.031, 16.382], [-1.766, 4.795, 17.115], [1.626, 3.898, 16.712], [-0.815, 7.382, 17.318], [3.907, 4.794, 17.57], [-0.062, 1.988, 17.914], [1.102, 5.641, 18.582], [-3.019, 2.475, 19.252], [-5.308, 5.792, 19.795], [-0.711, 3.896, 19.856]]}}, {"contact_face": "(0001)", "contact_strains_percent": [3.3, 3.3], "area_angstrom2": 58.5, "formula": "Al73Fe5N64Zr28", "electron_barrier_eV": 2.53, "hole_barrier_eV": 3.08, "interface_energy_J_per_m2": 1.88, "rough_electron_barrier_at_the_opposite_face_eV": 2.3, "k_mesh": [4, 4, 1], "largest_force_eV_per_angstrom": 0.055, "relaxation_settled": true, "thickest_mixed_layer_angstrom": 1.0, "contact_atoms": 43, "contact_atoms_over_3.6_angstrom_from_the_semiconductors": 26, "structure_from_the_learned_potential": {"lattice_angstrom": [[6.212, 5.38, 0.0], [-7.765, 2.69, 0.0], [4.218, 1.385, 38.095]], "species": ["Al", "Zr", "Al", "Zr", "Zr", "Zr", "Zr", "Fe", "Zr", "Zr", "Al", "Zr", "Zr", "Zr", "Al", "Fe", "Al", "Al", "Al", "Al", "Al", "Al", "Al", "N", "N", "N", "N", "N", "N", "N", "Al", "Al", "Al", "Al", "Al", "Al", "Al", "N", "N", "N", "N", "N", "N", "N", "Al", "Al", "Al", "Al", "Al", "Al", "Al", "N", "N", "N", "N", "N", "N", "N", "Al", "Al", "Al", "Al", "Al", "Al", "Al", "N", "N", "N", "N", "N", "N", "N", "Al", "Al", "Al", "Al", "Al", "Al", "Al", "N", "N", "N", "N", "N", "N", "N", "Al", "Al", "Al", "Al", "Al", "Al", "Al", "N", "N", "N", "N", "N", "N", "N", "Al", "Al", "Al", "Al", "Al", "Al", "Al", "N", "N", "N", "N", "N", "N", "N", "Al", "Al", "Al", "Al", "Al", "Al", "Al", "N", "N", "N", "N", "N", "N", "N", "Al", "Al", "Al", "Al", "Al", "Al", "Al", "N", "N", "N", "N", "N", "N", "N", "Zr", "Zr", "Zr", "Al", "Al", "N", "Fe", "Zr", "Zr", "Zr", "Zr", "Zr", "Zr", "Al", "Al", "Fe", "Zr", "Zr", "Zr", "Zr", "Zr", "Zr", "Al", "Al", "Fe", "Zr", "Zr", "Zr"], "cartesian_positions_angstrom": [[1.863, 5.779, -16.348], [-0.053, 3.386, -16.177], [-2.795, 4.942, -16.102], [5.049, 5.419, -16.165], [-5.532, 3.396, -16.1], [-2.82, 2.293, -14.872], [-0.51, 6.183, -14.671], [0.267, 1.528, -14.582], [2.829, 3.58, -14.41], [0.058, 3.591, -12.786], [1.842, 6.085, -12.806], [-6.134, 3.409, -12.756], [-1.474, 0.72, -12.722], [-3.17, 3.841, -12.607], [-1.878, 6.292, -12.263], [3.181, 3.651, -12.147], [1.606, 2.692, -10.324], [-1.536, 2.691, -10.333], [0.022, 5.396, -10.199], [-1.553, 8.079, -10.226], [3.075, 5.348, -10.252], [-4.65, 2.645, -10.256], [-3.165, 5.415, -10.144], [-3.097, 3.581, -9.716], [0.022, 3.582, -9.732], [-1.574, 0.904, -9.709], [-6.198, 3.581, -9.698], [3.072, 3.6, -9.567], [-1.547, 6.277, -9.64], [1.558, 6.27, -9.612], [0.006, 3.579, -7.766], [-3.102, 3.579, -7.757], [-1.559, 0.9, -7.759], [-6.207, 3.592, -7.754], [3.091, 3.593, -7.684], [1.56, 6.276, -7.707], [-1.547, 6.276, -7.71], [-1.548, 2.691, -7.203], [-3.104, 5.37, -7.182], [1.538, 2.682, -7.17], [-4.657, 2.698, -7.184], [0.0, 0.008, -7.194], [3.116, 5.39, -7.156], [0.004, 5.367, -7.178], [-4.658, 2.694, -5.261], [-3.104, 5.374, -5.258], [-1.551, 2.69, -5.27], [0.002, 5.373, -5.257], [0.002, 0.005, -5.265], [1.546, 2.686, -5.255], [3.112, 5.384, -5.248], [-6.212, 3.584, -4.69], [3.105, 3.584, -4.696], [-3.103, 3.583, -4.693], [-1.552, 6.278, -4.699], [-1.547, 0.9, -4.69], [-0.004, 3.584, -4.688], [1.552, 6.278, -4.693], [-6.212, 3.586, -2.781], [3.106, 3.586, -2.781], [-3.106, 3.586, -2.781], [-1.553, 6.276, -2.781], [-1.553, 0.897, -2.781], [0.0, 3.586, -2.781], [1.553, 6.276, -2.781], [-4.659, 2.69, -2.193], [-3.106, 5.38, -2.193], [-1.553, 2.69, -2.193], [0.0, 5.38, -2.193], [0.0, 0.0, -2.193], [1.553, 2.69, -2.193], [3.106, 5.38, -2.193], [-4.659, 2.69, -0.294], [-3.106, 5.38, -0.294], [-1.553, 2.69, -0.294], [0.0, 5.38, -0.294], [0.0, 0.0, -0.294], [1.553, 2.69, -0.294], [3.106, 5.38, -0.294], [-6.212, 3.586, 0.294], [3.106, 3.586, 0.294], [-3.106, 3.586, 0.294], [-1.553, 6.276, 0.294], [-1.553, 0.897, 0.294], [0.0, 3.586, 0.294], [1.553, 6.276, 0.294], [-6.212, 3.586, 2.193], [3.106, 3.586, 2.193], [-3.106, 3.586, 2.193], [-1.553, 6.276, 2.193], [-1.553, 0.897, 2.193], [0.0, 3.586, 2.193], [1.553, 6.276, 2.193], [-4.659, 2.69, 2.781], [-3.106, 5.38, 2.781], [-1.553, 2.69, 2.781], [0.0, 5.38, 2.781], [0.0, 0.0, 2.781], [1.553, 2.69, 2.781], [3.106, 5.38, 2.781], [-4.66, 2.694, 4.673], [-3.105, 5.38, 4.668], [-1.55, 2.684, 4.674], [-0.002, 5.376, 4.674], [0.005, 0.005, 4.674], [1.548, 2.69, 4.674], [3.112, 5.379, 4.672], [-6.212, 3.592, 5.297], [3.103, 3.582, 5.274], [-3.1, 3.586, 5.274], [-1.556, 6.281, 5.275], [-1.548, 0.893, 5.296], [-0.006, 3.582, 5.295], [1.554, 6.275, 5.264], [1.554, 6.276, 7.134], [3.091, 3.578, 7.151], [-3.091, 3.578, 7.151], [-1.553, 6.294, 7.154], [-0.017, 3.58, 7.189], [-1.539, 0.885, 7.191], [-6.209, 3.605, 7.193], [-0.005, 5.394, 7.749], [-3.109, 5.38, 7.756], [-4.641, 2.687, 7.75], [3.097, 5.365, 7.757], [1.547, 2.717, 7.818], [-1.571, 2.67, 7.82], [-7.741, 2.684, 7.822], [-3.105, 5.379, 9.607], [-0.002, 5.405, 9.604], [-4.626, 2.68, 9.605], [3.088, 5.363, 9.611], [1.499, 2.764, 9.725], [-1.591, 2.607, 9.728], [-7.674, 2.697, 9.733], [1.562, 6.273, 10.228], [-6.111, 3.649, 10.27], [-0.102, 3.638, 10.278], [-1.551, 0.784, 10.298], [-1.573, 6.235, 10.357], [-3.12, 3.628, 10.371], [3.145, 3.58, 10.389], [-1.33, 4.601, 12.031], [-4.678, 4.216, 12.034], [4.428, 4.614, 12.044], [1.402, 6.378, 12.131], [-0.003, 1.773, 12.78], [2.882, 5.56, 13.128], [-3.098, 5.294, 13.749], [1.532, 3.988, 13.823], [-2.729, 2.146, 13.843], [-0.608, 7.401, 13.923], [4.195, 4.716, 15.327], [-4.755, 4.132, 15.395], [-1.276, 4.728, 15.443], [-0.097, 1.826, 15.511], [1.416, 6.355, 15.753], [-3.21, 5.425, 17.022], [1.488, 3.752, 17.052], [-0.823, 7.6, 17.112], [-2.532, 2.205, 17.073], [4.174, 4.694, 18.67], [-1.324, 4.772, 18.7], [-4.724, 4.112, 18.676], [1.443, 6.323, 18.629], [-0.108, 1.839, 18.759], [-3.198, 5.438, 20.345], [1.456, 3.855, 20.299], [-0.694, 7.516, 20.291], [-2.66, 2.216, 20.315]]}, "structure_relaxed_in_r2scan": {"lattice_angstrom": [[6.212, 5.38, 0.0], [-7.765, 2.69, 0.0], [4.209, 1.4, 38.178]], "species": ["Al", "Zr", "Al", "Zr", "Zr", "Zr", "Zr", "Fe", "Zr", "Zr", "Al", "Zr", "Zr", "Zr", "Al", "Fe", "Al", "Al", "Al", "Al", "Al", "Al", "Al", "N", "N", "N", "N", "N", "N", "N", "Al", "Al", "Al", "Al", "Al", "Al", "Al", "N", "N", "N", "N", "N", "N", "N", "Al", "Al", "Al", "Al", "Al", "Al", "Al", "N", "N", "N", "N", "N", "N", "N", "Al", "Al", "Al", "Al", "Al", "Al", "Al", "N", "N", "N", "N", "N", "N", "N", "Al", "Al", "Al", "Al", "Al", "Al", "Al", "N", "N", "N", "N", "N", "N", "N", "Al", "Al", "Al", "Al", "Al", "Al", "Al", "N", "N", "N", "N", "N", "N", "N", "Al", "Al", "Al", "Al", "Al", "Al", "Al", "N", "N", "N", "N", "N", "N", "N", "Al", "Al", "Al", "Al", "Al", "Al", "Al", "N", "N", "N", "N", "N", "N", "N", "Al", "Al", "Al", "Al", "Al", "Al", "Al", "N", "N", "N", "N", "N", "N", "N", "Zr", "Zr", "Zr", "Al", "Al", "N", "Fe", "Zr", "Zr", "Zr", "Zr", "Zr", "Zr", "Al", "Al", "Fe", "Zr", "Zr", "Zr", "Zr", "Zr", "Zr", "Al", "Al", "Fe", "Zr", "Zr", "Zr"], "cartesian_positions_angstrom": [[1.923, 5.745, -16.43], [-0.049, 3.386, -16.255], [-2.775, 4.95, -16.186], [5.084, 5.445, -16.227], [-5.527, 3.409, -16.106], [-2.812, 2.287, -14.93], [-0.449, 6.167, -14.738], [0.228, 1.627, -14.566], [2.867, 3.594, -14.408], [0.062, 3.614, -12.829], [1.866, 6.079, -12.881], [-6.162, 3.399, -12.839], [-1.472, 0.786, -12.747], [-3.232, 3.851, -12.694], [-1.971, 6.313, -12.436], [3.172, 3.533, -12.123], [1.582, 2.653, -10.339], [-1.535, 2.694, -10.365], [0.004, 5.401, -10.248], [-1.564, 8.085, -10.27], [3.07, 5.359, -10.28], [-4.64, 2.673, -10.299], [-3.13, 5.401, -10.188], [-3.086, 3.582, -9.686], [0.021, 3.59, -9.724], [-1.582, 0.901, -9.697], [-6.204, 3.564, -9.667], [3.08, 3.59, -9.608], [-1.544, 6.287, -9.633], [1.546, 6.279, -9.64], [0.005, 3.582, -7.792], [-3.101, 3.579, -7.773], [-1.562, 0.898, -7.78], [-6.209, 3.583, -7.766], [3.092, 3.59, -7.732], [1.553, 6.278, -7.748], [-1.549, 6.28, -7.737], [-1.546, 2.69, -7.188], [-3.108, 5.375, -7.175], [1.542, 2.685, -7.17], [-4.655, 2.693, -7.17], [-0.006, 0.008, -7.175], [3.107, 5.385, -7.16], [0.001, 5.37, -7.172], [-4.658, 2.692, -5.269], [-3.107, 5.376, -5.27], [-1.55, 2.69, -5.279], [0.0, 5.374, -5.269], [-0.002, 0.004, -5.271], [1.546, 2.688, -5.27], [3.108, 5.383, -5.264], [-6.212, 3.586, -4.681], [3.104, 3.585, -4.685], [-3.103, 3.585, -4.683], [-1.554, 6.277, -4.686], [-1.552, 0.9, -4.68], [-0.002, 3.585, -4.679], [1.551, 6.277, -4.682], [-6.212, 3.586, -2.781], [3.106, 3.586, -2.781], [-3.106, 3.586, -2.781], [-1.553, 6.276, -2.781], [-1.553, 0.897, -2.781], [0.0, 3.586, -2.781], [1.553, 6.276, -2.781], [-4.659, 2.69, -2.193], [-3.106, 5.38, -2.193], [-1.553, 2.69, -2.193], [0.0, 5.38, -2.193], [0.0, 0.0, -2.193], [1.553, 2.69, -2.193], [3.106, 5.38, -2.193], [-4.659, 2.69, -0.294], [-3.106, 5.38, -0.294], [-1.553, 2.69, -0.294], [0.0, 5.38, -0.294], [0.0, 0.0, -0.294], [1.553, 2.69, -0.294], [3.106, 5.38, -0.294], [-6.212, 3.586, 0.294], [3.106, 3.586, 0.294], [-3.106, 3.586, 0.294], [-1.553, 6.276, 0.294], [-1.553, 0.897, 0.294], [0.0, 3.586, 0.294], [1.553, 6.276, 0.294], [-6.212, 3.586, 2.193], [3.106, 3.586, 2.193], [-3.106, 3.586, 2.193], [-1.553, 6.276, 2.193], [-1.553, 0.897, 2.193], [0.0, 3.586, 2.193], [1.553, 6.276, 2.193], [-4.659, 2.69, 2.781], [-3.106, 5.38, 2.781], [-1.553, 2.69, 2.781], [0.0, 5.38, 2.781], [0.0, 0.0, 2.781], [1.553, 2.69, 2.781], [3.106, 5.38, 2.781], [-4.662, 2.695, 4.682], [-3.107, 5.38, 4.678], [-1.55, 2.684, 4.684], [-0.004, 5.376, 4.682], [0.002, 0.006, 4.684], [1.546, 2.69, 4.683], [3.11, 5.38, 4.682], [-6.212, 3.593, 5.285], [3.101, 3.583, 5.261], [-3.101, 3.586, 5.26], [-1.556, 6.282, 5.261], [-1.55, 0.893, 5.286], [-0.006, 3.584, 5.284], [1.552, 6.277, 5.252], [1.55, 6.276, 7.139], [3.088, 3.578, 7.154], [-3.09, 3.579, 7.155], [-1.557, 6.294, 7.156], [-0.018, 3.581, 7.2], [-1.541, 0.884, 7.203], [-6.208, 3.606, 7.202], [-0.01, 5.397, 7.727], [-3.111, 5.381, 7.731], [-4.64, 2.687, 7.727], [3.091, 5.364, 7.73], [1.545, 2.716, 7.797], [-1.571, 2.673, 7.793], [-7.74, 2.684, 7.79], [-3.113, 5.374, 9.608], [-0.013, 5.406, 9.604], [-4.628, 2.685, 9.604], [3.082, 5.365, 9.609], [1.502, 2.757, 9.736], [-1.585, 2.611, 9.73], [-7.682, 2.702, 9.726], [1.548, 6.276, 10.202], [-6.111, 3.641, 10.233], [-0.096, 3.646, 10.242], [-1.556, 0.784, 10.231], [-1.587, 6.245, 10.323], [-3.117, 3.623, 10.326], [3.144, 3.581, 10.344], [-1.344, 4.603, 12.04], [-4.693, 4.204, 12.063], [4.447, 4.59, 12.026], [1.367, 6.388, 12.109], [0.012, 1.806, 12.816], [2.875, 5.586, 13.044], [-3.069, 5.352, 13.75], [1.629, 3.956, 13.835], [-2.696, 2.111, 13.837], [-0.63, 7.393, 13.93], [4.219, 4.706, 15.357], [-4.723, 4.095, 15.391], [-1.232, 4.697, 15.414], [-0.071, 1.825, 15.568], [1.431, 6.342, 15.729], [-3.194, 5.405, 17.03], [1.563, 3.782, 17.043], [-0.776, 7.549, 17.132], [-2.563, 2.209, 17.087], [4.202, 4.705, 18.698], [-1.3, 4.768, 18.686], [-4.73, 4.092, 18.682], [1.466, 6.311, 18.667], [-0.076, 1.835, 18.713], [-3.152, 5.436, 20.316], [1.484, 3.812, 20.321], [-0.712, 7.512, 20.246], [-2.597, 2.247, 20.339]]}}, {"contact_face": "(10-11)", "contact_strains_percent": [3.3, -7.0], "area_angstrom2": 58.5, "formula": "Al70Fe4N63Zr24", "electron_barrier_eV": 1.69, "hole_barrier_eV": 3.91, "interface_energy_J_per_m2": 1.68, "rough_electron_barrier_at_the_opposite_face_eV": 2.54, "k_mesh": [4, 4, 1], "largest_force_eV_per_angstrom": 0.08, "relaxation_settled": true, "thickest_mixed_layer_angstrom": 0.0, "contact_atoms": 35, "contact_atoms_over_3.6_angstrom_from_the_semiconductors": 22, "structure_from_the_learned_potential": {"lattice_angstrom": [[-7.765, -2.69, 0.0], [-1.553, -8.069, 0.0], [1.652, 3.087, 34.581]], "species": ["Al", "Zr", "Fe", "Al", "Zr", "Zr", "Zr", "Zr", "Zr", "Al", "Zr", "Fe", "Al", "Al", "Al", "Al", "Al", "Al", "Al", "N", "N", "N", "N", "N", "N", "N", "Al", "Al", "Al", "Al", "Al", "Al", "Al", "N", "N", "N", "N", "N", "N", "N", "Al", "Al", "Al", "Al", "Al", "Al", "Al", "N", "N", "N", "N", "N", "N", "N", "Al", "Al", "Al", "Al", "Al", "Al", "Al", "N", "N", "N", "N", "N", "N", "N", "Al", "Al", "Al", "Al", "Al", "Al", "Al", "N", "N", "N", "N", "N", "N", "N", "Al", "Al", "Al", "Al", "Al", "Al", "Al", "N", "N", "N", "N", "N", "N", "N", "Al", "Al", "Al", "Al", "Al", "Al", "Al", "N", "N", "N", "N", "N", "N", "N", "Al", "Al", "Al", "Al", "Al", "Al", "Al", "N", "N", "N", "N", "N", "N", "N", "Al", "Al", "Al", "Al", "Al", "Al", "Al", "N", "N", "N", "N", "N", "N", "N", "Zr", "Zr", "Zr", "Zr", "Zr", "Al", "Zr", "Fe", "Al", "Zr", "Zr", "Zr", "Zr", "Zr", "Al", "Fe", "Zr", "Al", "Zr", "Zr", "Zr", "Zr", "Zr"], "cartesian_positions_angstrom": [[-2.214, -0.822, -15.071], [-3.228, -3.383, -14.918], [-8.496, -8.281, -14.845], [-5.7, -4.647, -14.735], [-3.03, -6.377, -14.195], [-5.935, -7.227, -13.1], [-7.598, -9.897, -13.017], [-7.965, -4.226, -12.834], [-1.443, -4.41, -12.578], [-3.054, -1.733, -12.476], [-4.575, -4.467, -12.292], [-3.321, -7.351, -11.985], [-7.693, -8.1, -10.315], [-7.739, -2.69, -10.301], [-6.31, -5.451, -10.308], [-1.575, -2.618, -10.252], [-4.685, -8.074, -10.19], [-4.661, -2.616, -10.188], [-3.048, -5.445, -10.186], [-4.67, -4.498, -9.797], [-1.507, -4.464, -9.744], [-7.771, -4.47, -9.658], [-7.78, -9.851, -9.638], [-3.089, -7.211, -9.641], [-6.218, -7.186, -9.611], [-3.114, -1.782, -9.573], [-4.671, -4.487, -7.794], [-1.53, -4.474, -7.771], [-7.762, -4.476, -7.742], [-7.776, -9.857, -7.726], [-3.103, -7.189, -7.723], [-6.217, -7.176, -7.713], [-3.104, -1.793, -7.684], [-3.102, -5.37, -7.234], [-4.669, -2.706, -7.187], [-6.206, -5.373, -7.189], [-1.541, -2.698, -7.175], [-7.772, -8.069, -7.167], [-7.765, -2.692, -7.162], [-4.659, -8.064, -7.15], [-7.768, -8.07, -5.255], [-6.208, -5.376, -5.266], [-4.662, -2.698, -5.263], [-4.658, -8.065, -5.245], [-3.106, -5.374, -5.281], [-1.546, -2.696, -5.258], [0.001, -0.001, -5.253], [-1.558, -4.487, -4.691], [-7.762, -4.485, -4.688], [-7.762, -9.865, -4.689], [-6.216, -7.17, -4.69], [-4.656, -4.487, -4.693], [-3.106, -1.797, -4.696], [-3.104, -7.165, -4.694], [-1.553, -4.483, -2.781], [-7.765, -4.483, -2.781], [-7.765, -9.863, -2.781], [-6.212, -7.173, -2.781], [-4.659, -4.483, -2.781], [-3.106, -1.793, -2.781], [-3.106, -7.173, -2.781], [-7.765, -8.069, -2.193], [-6.212, -5.38, -2.193], [-4.659, -2.69, -2.193], [-4.659, -8.069, -2.193], [-3.106, -5.38, -2.193], [-1.553, -2.69, -2.193], [0.0, 0.0, -2.193], [-7.765, -8.069, -0.294], [-6.212, -5.38, -0.294], [-4.659, -2.69, -0.294], [-4.659, -8.069, -0.294], [-3.106, -5.38, -0.294], [-1.553, -2.69, -0.294], [0.0, 0.0, -0.294], [-1.553, -4.483, 0.294], [-7.765, -4.483, 0.294], [-7.765, -9.863, 0.294], [-6.212, -7.173, 0.294], [-4.659, -4.483, 0.294], [-3.106, -1.793, 0.294], [-3.106, -7.173, 0.294], [-1.553, -4.483, 2.193], [-7.765, -4.483, 2.193], [-7.765, -9.863, 2.193], [-6.212, -7.173, 2.193], [-4.659, -4.483, 2.193], [-3.106, -1.793, 2.193], [-3.106, -7.173, 2.193], [-7.765, -8.069, 2.781], [-6.212, -5.38, 2.781], [-4.659, -2.69, 2.781], [-4.659, -8.069, 2.781], [-3.106, -5.38, 2.781], [-1.553, -2.69, 2.781], [0.0, 0.0, 2.781], [-7.765, -8.067, 4.667], [-6.212, -5.381, 4.667], [-4.66, -2.691, 4.664], [-4.663, -8.07, 4.663], [-3.104, -5.378, 4.669], [-1.547, -2.693, 4.67], [0.005, 0.003, 4.666], [-1.55, -4.486, 5.299], [-7.76, -4.479, 5.288], [-7.759, -9.857, 5.292], [-6.216, -7.174, 5.294], [-4.663, -4.483, 5.286], [-3.106, -1.797, 5.274], [-3.109, -7.177, 5.272], [-3.1, -1.799, 7.139], [-3.115, -7.178, 7.138], [-7.756, -4.468, 7.163], [-4.666, -4.492, 7.16], [-7.755, -9.839, 7.169], [-6.226, -7.182, 7.174], [-1.55, -4.49, 7.185], [-1.546, -8.039, 7.773], [-1.545, -2.676, 7.77], [-3.122, -5.398, 7.77], [-4.664, -8.086, 7.774], [-4.648, -2.694, 7.791], [-6.216, -5.389, 7.808], [-7.765, -8.066, 7.854], [-1.554, -7.968, 9.628], [-1.494, -2.687, 9.624], [-4.617, -2.666, 9.638], [-3.11, -5.445, 9.629], [-4.676, -8.094, 9.632], [-6.251, -5.434, 9.672], [-7.807, -8.04, 9.778], [-1.641, -4.452, 10.251], [-7.745, -4.386, 10.28], [-3.16, -7.211, 10.335], [-4.664, -4.499, 10.348], [-7.708, -9.866, 10.38], [-3.071, -1.815, 10.389], [-6.177, -7.212, 10.387], [-6.21, -3.568, 11.911], [-1.485, -0.91, 12.028], [-2.956, -3.727, 12.003], [-4.719, -6.249, 12.187], [-6.15, -8.856, 12.319], [-7.949, -6.311, 13.202], [-1.374, -6.318, 13.566], [-4.786, -2.86, 13.729], [-3.717, -7.692, 14.372], [-7.282, -3.875, 14.642], [-2.424, -2.363, 14.81], [-4.025, -4.905, 15.082], [-6.214, -6.902, 15.456], [-7.019, -9.819, 15.948], [-1.179, -4.709, 15.995], [-5.845, -4.135, 16.837], [-2.259, -7.195, 16.839], [-4.645, -8.716, 17.186], [-8.158, -4.961, 17.459], [-3.246, -3.512, 17.818], [-4.859, -5.925, 18.411], [-7.264, -7.799, 18.457], [-6.351, -2.84, 19.016]]}, "structure_relaxed_in_r2scan": {"lattice_angstrom": [[-7.765, -2.69, 0.0], [-1.553, -8.069, 0.0], [1.713, 3.247, 34.61]], "species": ["Al", "Zr", "Fe", "Al", "Zr", "Zr", "Zr", "Zr", "Zr", "Al", "Zr", "Fe", "Al", "Al", "Al", "Al", "Al", "Al", "Al", "N", "N", "N", "N", "N", "N", "N", "Al", "Al", "Al", "Al", "Al", "Al", "Al", "N", "N", "N", "N", "N", "N", "N", "Al", "Al", "Al", "Al", "Al", "Al", "Al", "N", "N", "N", "N", "N", "N", "N", "Al", "Al", "Al", "Al", "Al", "Al", "Al", "N", "N", "N", "N", "N", "N", "N", "Al", "Al", "Al", "Al", "Al", "Al", "Al", "N", "N", "N", "N", "N", "N", "N", "Al", "Al", "Al", "Al", "Al", "Al", "Al", "N", "N", "N", "N", "N", "N", "N", "Al", "Al", "Al", "Al", "Al", "Al", "Al", "N", "N", "N", "N", "N", "N", "N", "Al", "Al", "Al", "Al", "Al", "Al", "Al", "N", "N", "N", "N", "N", "N", "N", "Al", "Al", "Al", "Al", "Al", "Al", "Al", "N", "N", "N", "N", "N", "N", "N", "Zr", "Zr", "Zr", "Zr", "Zr", "Al", "Zr", "Fe", "Al", "Zr", "Zr", "Zr", "Zr", "Zr", "Al", "Fe", "Zr", "Al", "Zr", "Zr", "Zr", "Zr", "Zr"], "cartesian_positions_angstrom": [[-2.218, -0.819, -15.154], [-3.17, -3.444, -14.977], [-8.515, -8.291, -14.87], [-5.646, -4.714, -14.841], [-2.999, -6.38, -14.166], [-5.878, -7.253, -13.128], [-7.584, -9.878, -13.091], [-7.975, -4.201, -12.963], [-1.401, -4.377, -12.615], [-3.05, -1.788, -12.533], [-4.644, -4.386, -12.357], [-3.322, -7.466, -12.049], [-7.698, -8.1, -10.32], [-7.702, -2.712, -10.353], [-6.32, -5.444, -10.342], [-1.574, -2.599, -10.279], [-4.703, -8.068, -10.219], [-4.676, -2.608, -10.224], [-3.066, -5.44, -10.292], [-4.67, -4.492, -9.792], [-1.521, -4.466, -9.765], [-7.771, -4.475, -9.629], [-7.779, -9.843, -9.612], [-3.082, -7.209, -9.681], [-6.225, -7.179, -9.6], [-3.124, -1.773, -9.58], [-4.667, -4.487, -7.832], [-1.538, -4.477, -7.816], [-7.762, -4.476, -7.754], [-7.777, -9.856, -7.737], [-3.099, -7.188, -7.777], [-6.217, -7.17, -7.731], [-3.107, -1.792, -7.714], [-3.103, -5.374, -7.228], [-4.667, -2.706, -7.175], [-6.2, -5.368, -7.174], [-1.547, -2.701, -7.169], [-7.776, -8.062, -7.157], [-7.771, -2.688, -7.152], [-4.654, -8.061, -7.15], [-7.772, -8.066, -5.266], [-6.206, -5.373, -5.275], [-4.662, -2.699, -5.275], [-4.657, -8.064, -5.261], [-3.106, -5.375, -5.301], [-1.549, -2.697, -5.272], [-0.003, 0.001, -5.264], [-1.56, -4.486, -4.677], [-7.764, -4.484, -4.677], [-7.763, -9.863, -4.678], [-6.215, -7.169, -4.678], [-4.653, -4.486, -4.679], [-3.106, -1.795, -4.683], [-3.105, -7.163, -4.678], [-1.553, -4.483, -2.781], [-7.765, -4.483, -2.781], [-7.765, -9.863, -2.781], [-6.212, -7.173, -2.781], [-4.659, -4.483, -2.781], [-3.106, -1.793, -2.781], [-3.106, -7.173, -2.781], [-7.765, -8.069, -2.193], [-6.212, -5.38, -2.193], [-4.659, -2.69, -2.193], [-4.659, -8.069, -2.193], [-3.106, -5.38, -2.193], [-1.553, -2.69, -2.193], [0.0, 0.0, -2.193], [-7.765, -8.069, -0.294], [-6.212, -5.38, -0.294], [-4.659, -2.69, -0.294], [-4.659, -8.069, -0.294], [-3.106, -5.38, -0.294], [-1.553, -2.69, -0.294], [0.0, 0.0, -0.294], [-1.553, -4.483, 0.294], [-7.765, -4.483, 0.294], [-7.765, -9.863, 0.294], [-6.212, -7.173, 0.294], [-4.659, -4.483, 0.294], [-3.106, -1.793, 0.294], [-3.106, -7.173, 0.294], [-1.553, -4.483, 2.193], [-7.765, -4.483, 2.193], [-7.765, -9.863, 2.193], [-6.212, -7.173, 2.193], [-4.659, -4.483, 2.193], [-3.106, -1.793, 2.193], [-3.106, -7.173, 2.193], [-7.765, -8.069, 2.781], [-6.212, -5.38, 2.781], [-4.659, -2.69, 2.781], [-4.659, -8.069, 2.781], [-3.106, -5.38, 2.781], [-1.553, -2.69, 2.781], [0.0, 0.0, 2.781], [-7.769, -8.07, 4.679], [-6.216, -5.384, 4.677], [-4.664, -2.694, 4.675], [-4.666, -8.073, 4.674], [-3.107, -5.381, 4.681], [-1.549, -2.696, 4.682], [0.002, 0.0, 4.68], [-1.554, -4.489, 5.288], [-7.762, -4.482, 5.276], [-7.762, -9.859, 5.279], [-6.218, -7.176, 5.28], [-4.666, -4.487, 5.272], [-3.108, -1.8, 5.258], [-3.112, -7.179, 5.26], [-3.104, -1.805, 7.143], [-3.121, -7.183, 7.149], [-7.758, -4.472, 7.175], [-4.67, -4.499, 7.167], [-7.757, -9.844, 7.181], [-6.231, -7.187, 7.182], [-1.556, -4.494, 7.2], [-1.552, -8.045, 7.742], [-1.55, -2.678, 7.742], [-3.129, -5.402, 7.746], [-4.671, -8.093, 7.745], [-4.649, -2.703, 7.756], [-6.218, -5.394, 7.783], [-7.769, -8.069, 7.822], [-1.556, -7.977, 9.624], [-1.506, -2.688, 9.623], [-4.618, -2.684, 9.632], [-3.118, -5.444, 9.636], [-4.678, -8.104, 9.631], [-6.254, -5.437, 9.677], [-7.811, -8.05, 9.78], [-1.643, -4.456, 10.202], [-7.756, -4.396, 10.226], [-3.165, -7.214, 10.276], [-4.665, -4.506, 10.312], [-7.708, -9.884, 10.3], [-3.078, -1.819, 10.336], [-6.179, -7.219, 10.342], [-6.205, -3.575, 11.895], [-1.456, -0.891, 12.021], [-2.948, -3.715, 12.008], [-4.713, -6.274, 12.176], [-6.155, -8.868, 12.297], [-7.919, -6.267, 13.171], [-1.292, -6.262, 13.641], [-4.822, -2.833, 13.736], [-3.634, -7.638, 14.387], [-7.248, -3.836, 14.61], [-2.407, -2.288, 14.755], [-3.93, -4.865, 15.014], [-6.126, -6.812, 15.415], [-6.939, -9.702, 15.931], [-1.102, -4.589, 15.978], [-5.726, -4.044, 16.782], [-2.181, -7.084, 16.829], [-4.558, -8.614, 17.163], [-8.069, -4.839, 17.436], [-3.201, -3.431, 17.746], [-4.788, -5.839, 18.364], [-7.197, -7.665, 18.435], [-6.262, -2.705, 18.973]]}}], "notes_on_the_results": {"notes": ["in 1 of its 3 cells the two crystals have mixed, so the interface isn't abrupt: the barrier there is that of the mixed layer found, and not of the contact's own crystal and face, and the interface energy includes the heat of that reaction, as far as this thin cell and short search let it go", "the search could add or remove atoms at the chemical potentials given, as if from a reservoir, and the interface energy includes what that gained; had the two crystals been their only source, with pure elements left over, the same cells would give 1.76 J/m², or less if those elements reacted in turn"]}, "run_times": ["structure search with the learned potential PET-MAD, 3 runs (161 to 170 atoms): 486 to 896 s each on 16 vCPUs (AMD EPYC, Intel Xeon).", "r²SCAN relaxation in our DFT code, 3 runs (161 to 170 atoms): 152 to 272 s each on 16 vCPUs (AMD EPYC, Intel Xeon).", "r²SCAN single point in our DFT code (162 atoms): 557 s on 16 vCPUs (AMD EPYC).", "r²SCAN single point in our DFT code, 2 runs (161 to 170 atoms): 96 to 123 s each on 16 vCPUs (AMD EPYC, Intel Xeon)."]}